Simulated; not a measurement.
{"series": "Core levels after adsorption of Ru(C6H6)(chd) on hydroxylated crystalline oxides", "what_changes": "the oxide", "about": "These values are gathered from the members' own records, and the series may have further members that aren't given here. A pair of members is compared in the methods that have both. The methods disagree on it if two put it in opposite orders, each by more than any stated margin, and it's otherwise too close to tell if one is within that margin. Signs are counted likewise. A percentage is null where the mean size is within the margin. Agreement between methods doesn't show that they're right.", "quantities": [{"quantity": "Ru 3d5/2 binding energy from the clean face's vacuum level, in eV", "methods_and_checks": ["Plane-wave PAW DFT in VASP 6.6.1, as the difference of total energies with and without a core hole, corrected on a surface for the hole's periodic images. Each functional takes the same structure, which r²SCAN+rVV10 in our DFT code relaxed, mostly from a learned potential's proposal. Each element's binding energies are tied to one measured line, so the functionals' agreement on their size shows little, and it's their changes between members that test them. The runs have a frozen core, and on our test molecules r²SCAN's 2p shifts of Al, Si, P and S were on average 6 to 7% larger than all-electron PySCF's, by up to 0.6 eV, and some metals' were off by as large a share or more. A small shift whose initial- and final-state parts nearly cancel can be off by a larger one. A member with unlike atoms of an element gives the sort that its note names. Unless the quantity names an element, that atom can be of another element from one member to the next, as the one that binds comes first. Outside metals each face has its own zero, its vacuum level, so a change of binding energy between faces includes that of their potentials, and spectra wouldn't show it as it stands. Members can differ in their site and coverage, and their own records have the known errors."], "members": [{"member": "hydroxylated α-Al₂O₃(0001), with 15.3 bridging OH per nm²", "note": "3d5/2 of Ru in Ru(C6H6)(chd) (which has no bond to the surface), bonded to 10 C; its sort is unchecked against measurements", "r²SCAN": 284.43, "HSE06": 284.33, "PBEsol": 284.4}, {"member": "α-cristobalite SiO₂(101) with 4.9 single silanols per nm²", "note": "3d5/2 of Ru in Ru(C6H6)(chd) (which has no bond to the surface), bonded to 10 C; its sort is unchecked against measurements", "r²SCAN": 285.51, "HSE06": 285.42, "PBEsol": 285.48}], "agreement": {"margin": 0.1, "all methods": {"on_each_member's_sign": {"agree": 2, "disagree": 0}, "on_each_pair's_order": {"agree": 1, "disagree": 0}}, "HSE06 against r²SCAN": {"on_each_member's_sign": {"agree": 2, "disagree": 0}, "on_each_pair's_order": {"agree": 1, "disagree": 0}, "mean_difference": -0.095, "mean_absolute_difference_as_percent_of_the_mean_size": 0.0, "mean_absolute_difference_in_changes_between_members_as_percent_of_their_mean_size": 0.9}, "PBEsol against r²SCAN": {"on_each_member's_sign": {"agree": 2, "disagree": 0}, "on_each_pair's_order": {"agree": 1, "disagree": 0}, "mean_difference": -0.03, "mean_absolute_difference_as_percent_of_the_mean_size": 0.0, "mean_absolute_difference_in_changes_between_members_as_percent_of_their_mean_size": 0.0}}}, {"quantity": "shift from free Ru(C6H6)(chd)'s Ru bonded to 10 C, in eV", "methods_and_checks": ["Plane-wave PAW DFT in VASP 6.6.1, as the difference of total energies with and without a core hole, corrected on a surface for the hole's periodic images. Each functional takes the same structure, which r²SCAN+rVV10 in our DFT code relaxed, mostly from a learned potential's proposal. Each element's binding energies are tied to one measured line, so the functionals' agreement on their size shows little, and it's their changes between members that test them. The runs have a frozen core, and on our test molecules r²SCAN's 2p shifts of Al, Si, P and S were on average 6 to 7% larger than all-electron PySCF's, by up to 0.6 eV, and some metals' were off by as large a share or more. A small shift whose initial- and final-state parts nearly cancel can be off by a larger one. A member with unlike atoms of an element gives the sort that its note names. Unless the quantity names an element, that atom can be of another element from one member to the next, as the one that binds comes first. Outside metals each face has its own zero, its vacuum level, so a change of binding energy between faces includes that of their potentials, and spectra wouldn't show it as it stands. Members can differ in their site and coverage, and their own records have the known errors."], "members": [{"member": "hydroxylated α-Al₂O₃(0001), with 15.3 bridging OH per nm²", "note": "3d5/2 of Ru in Ru(C6H6)(chd) (which has no bond to the surface), bonded to 10 C; counted from free Ru(C6H6)(chd)'s Ru bonded to 10 C; its sort is unchecked against measurements", "r²SCAN": -0.92, "HSE06": -0.93, "PBEsol": -0.94}, {"member": "α-cristobalite SiO₂(101) with 4.9 single silanols per nm²", "note": "3d5/2 of Ru in Ru(C6H6)(chd) (which has no bond to the surface), bonded to 10 C; counted from free Ru(C6H6)(chd)'s Ru bonded to 10 C; its sort is unchecked against measurements", "r²SCAN": 0.17, "HSE06": 0.15, "PBEsol": 0.14}], "agreement": {"margin": 0.1, "all methods": {"on_each_member's_sign": {"agree": 2, "disagree": 0}, "on_each_pair's_order": {"agree": 1, "disagree": 0}}, "HSE06 against r²SCAN": {"on_each_member's_sign": {"agree": 2, "disagree": 0}, "on_each_pair's_order": {"agree": 1, "disagree": 0}, "mean_difference": -0.015, "mean_absolute_difference_as_percent_of_the_mean_size": 2.8, "mean_absolute_difference_in_changes_between_members_as_percent_of_their_mean_size": 0.9}, "PBEsol against r²SCAN": {"on_each_member's_sign": {"agree": 2, "disagree": 0}, "on_each_pair's_order": {"agree": 1, "disagree": 0}, "mean_difference": -0.025, "mean_absolute_difference_as_percent_of_the_mean_size": 4.6, "mean_absolute_difference_in_changes_between_members_as_percent_of_their_mean_size": 0.9}}}, {"quantity": "C 1s binding energy from the clean face's vacuum level, in eV", "methods_and_checks": ["Plane-wave PAW DFT in VASP 6.6.1, as the difference of total energies with and without a core hole, corrected on a surface for the hole's periodic images. Each functional takes the same structure, which r²SCAN+rVV10 in our DFT code relaxed, mostly from a learned potential's proposal. Each element's binding energies are tied to one measured line, so the functionals' agreement on their size shows little, and it's their changes between members that test them. The runs have a frozen core, and on our test molecules r²SCAN's 2p shifts of Al, Si, P and S were on average 6 to 7% larger than all-electron PySCF's, by up to 0.6 eV, and some metals' were off by as large a share or more. A small shift whose initial- and final-state parts nearly cancel can be off by a larger one. A member with unlike atoms of an element gives the sort that its note names. Unless the quantity names an element, that atom can be of another element from one member to the next, as the one that binds comes first. Outside metals each face has its own zero, its vacuum level, so a change of binding energy between faces includes that of their potentials, and spectra wouldn't show it as it stands. Members can differ in their site and coverage, and their own records have the known errors."], "members": [{"member": "hydroxylated α-Al₂O₃(0001), with 15.3 bridging OH per nm²", "note": "1s of C in Ru(C6H6)(chd) (which has no bond to the surface), bonded to H, 2 C and Ru; the mean of 4 at 288.30 and 6 at 289.42 in r²SCAN; its sort is unchecked against measurements", "r²SCAN": 288.97, "HSE06": 289.03, "PBEsol": 289.08}, {"member": "α-cristobalite SiO₂(101) with 4.9 single silanols per nm²", "note": "1s of C in Ru(C6H6)(chd) (which has no bond to the surface), bonded to H, 2 C and Ru; the mean of 4 at 289.36 and 6 at 290.39 in r²SCAN; its sort is unchecked against measurements", "r²SCAN": 289.98, "HSE06": 290.05, "PBEsol": 290.08}], "agreement": {"margin": 0.1, "all methods": {"on_each_member's_sign": {"agree": 2, "disagree": 0}, "on_each_pair's_order": {"agree": 1, "disagree": 0}}, "HSE06 against r²SCAN": {"on_each_member's_sign": {"agree": 2, "disagree": 0}, "on_each_pair's_order": {"agree": 1, "disagree": 0}, "mean_difference": 0.065, "mean_absolute_difference_as_percent_of_the_mean_size": 0.0, "mean_absolute_difference_in_changes_between_members_as_percent_of_their_mean_size": 1.0}, "PBEsol against r²SCAN": {"on_each_member's_sign": {"agree": 2, "disagree": 0}, "on_each_pair's_order": {"agree": 1, "disagree": 0}, "mean_difference": 0.105, "mean_absolute_difference_as_percent_of_the_mean_size": 0.0, "mean_absolute_difference_in_changes_between_members_as_percent_of_their_mean_size": 1.0}}}, {"quantity": "shift from free Ru(C6H6)(chd)'s C bonded to H, 2 C and Ru, in eV", "methods_and_checks": ["Plane-wave PAW DFT in VASP 6.6.1, as the difference of total energies with and without a core hole, corrected on a surface for the hole's periodic images. Each functional takes the same structure, which r²SCAN+rVV10 in our DFT code relaxed, mostly from a learned potential's proposal. Each element's binding energies are tied to one measured line, so the functionals' agreement on their size shows little, and it's their changes between members that test them. The runs have a frozen core, and on our test molecules r²SCAN's 2p shifts of Al, Si, P and S were on average 6 to 7% larger than all-electron PySCF's, by up to 0.6 eV, and some metals' were off by as large a share or more. A small shift whose initial- and final-state parts nearly cancel can be off by a larger one. A member with unlike atoms of an element gives the sort that its note names. Unless the quantity names an element, that atom can be of another element from one member to the next, as the one that binds comes first. Outside metals each face has its own zero, its vacuum level, so a change of binding energy between faces includes that of their potentials, and spectra wouldn't show it as it stands. Members can differ in their site and coverage, and their own records have the known errors."], "members": [{"member": "hydroxylated α-Al₂O₃(0001), with 15.3 bridging OH per nm²", "note": "1s of C in Ru(C6H6)(chd) (which has no bond to the surface), bonded to H, 2 C and Ru; the mean of 4 at -0.83 and 6 at -0.97 in r²SCAN; counted from free Ru(C6H6)(chd)'s C bonded to H, 2 C and Ru (the one at 289.13 eV in r²SCAN, 1.43, 1.52 and 2.16 Å from its heavy neighbours) and free Ru(C6H6)(chd)'s C bonded to H, 2 C and Ru (the one at 290.39 eV in r²SCAN, 1.41, 1.42 and 2.21 Å from its heavy neighbours); its sort is unchecked against measurements. Of its like atoms that share a line, only the one with the hole gives the shift. They differ in the gas, so a step to another member can include a change of atom.", "r²SCAN": -0.91, "HSE06": -0.92, "PBEsol": -0.94}, {"member": "α-cristobalite SiO₂(101) with 4.9 single silanols per nm²", "note": "1s of C in Ru(C6H6)(chd) (which has no bond to the surface), bonded to H, 2 C and Ru; the mean of 4 at 0.24 and 6 at 0.06 in r²SCAN; counted from free Ru(C6H6)(chd)'s C bonded to H, 2 C and Ru (the one at 289.13 eV in r²SCAN, 1.43, 1.52 and 2.16 Å from its heavy neighbours) and free Ru(C6H6)(chd)'s C bonded to H, 2 C and Ru (the mean of 6 such atoms, at 290.33 eV in r²SCAN, which lie from 290.23 to 290.40); its sort is unchecked against measurements. Of its like atoms that share a line, only the one with the hole gives the shift. They differ in the gas, so a step to another member can include a change of atom.", "r²SCAN": 0.13, "HSE06": 0.13, "PBEsol": 0.1}], "agreement": {"margin": 0.1, "all methods": {"on_each_member's_sign": {"agree": 1, "disagree": 0, "too_close_to_tell": 1}, "on_each_pair's_order": {"agree": 1, "disagree": 0}}, "HSE06 against r²SCAN": {"on_each_member's_sign": {"agree": 2, "disagree": 0}, "on_each_pair's_order": {"agree": 1, "disagree": 0}, "mean_difference": -0.005, "mean_absolute_difference_as_percent_of_the_mean_size": 1.0, "mean_absolute_difference_in_changes_between_members_as_percent_of_their_mean_size": 1.0}, "PBEsol against r²SCAN": {"on_each_member's_sign": {"agree": 1, "disagree": 0, "too_close_to_tell": 1}, "on_each_pair's_order": {"agree": 1, "disagree": 0}, "mean_difference": -0.03, "mean_absolute_difference_as_percent_of_the_mean_size": 5.8, "mean_absolute_difference_in_changes_between_members_as_percent_of_their_mean_size": 0.0}}}, {"quantity": "shift from free Ru(C6H6)(chd)'s C bonded to 2 H and 2 C, in eV", "methods_and_checks": ["Plane-wave PAW DFT in VASP 6.6.1, as the difference of total energies with and without a core hole, corrected on a surface for the hole's periodic images. Each functional takes the same structure, which r²SCAN+rVV10 in our DFT code relaxed, mostly from a learned potential's proposal. Each element's binding energies are tied to one measured line, so the functionals' agreement on their size shows little, and it's their changes between members that test them. The runs have a frozen core, and on our test molecules r²SCAN's 2p shifts of Al, Si, P and S were on average 6 to 7% larger than all-electron PySCF's, by up to 0.6 eV, and some metals' were off by as large a share or more. A small shift whose initial- and final-state parts nearly cancel can be off by a larger one. A member with unlike atoms of an element gives the sort that its note names. Unless the quantity names an element, that atom can be of another element from one member to the next, as the one that binds comes first. Outside metals each face has its own zero, its vacuum level, so a change of binding energy between faces includes that of their potentials, and spectra wouldn't show it as it stands. Members can differ in their site and coverage, and their own records have the known errors."], "members": [{"member": "hydroxylated α-Al₂O₃(0001), with 15.3 bridging OH per nm²", "note": "1s of C in Ru(C6H6)(chd) (which has no bond to the surface), bonded to 2 H and 2 C; counted from free Ru(C6H6)(chd)'s C bonded to 2 H and 2 C; its sort is unchecked against measurements", "r²SCAN": -0.71, "HSE06": -0.71, "PBEsol": -0.74}, {"member": "α-cristobalite SiO₂(101) with 4.9 single silanols per nm²", "note": "1s of C in Ru(C6H6)(chd) (which has no bond to the surface), bonded to 2 H and 2 C; counted from free Ru(C6H6)(chd)'s C bonded to 2 H and 2 C; its sort is unchecked against measurements", "r²SCAN": 0.25, "HSE06": 0.25, "PBEsol": 0.22}], "agreement": {"margin": 0.1, "all methods": {"on_each_member's_sign": {"agree": 2, "disagree": 0}, "on_each_pair's_order": {"agree": 1, "disagree": 0}}, "HSE06 against r²SCAN": {"on_each_member's_sign": {"agree": 2, "disagree": 0}, "on_each_pair's_order": {"agree": 1, "disagree": 0}, "mean_difference": 0.0, "mean_absolute_difference_as_percent_of_the_mean_size": 0.0, "mean_absolute_difference_in_changes_between_members_as_percent_of_their_mean_size": 0.0}, "PBEsol against r²SCAN": {"on_each_member's_sign": {"agree": 2, "disagree": 0}, "on_each_pair's_order": {"agree": 1, "disagree": 0}, "mean_difference": -0.03, "mean_absolute_difference_as_percent_of_the_mean_size": 6.3, "mean_absolute_difference_in_changes_between_members_as_percent_of_their_mean_size": 0.0}}}]}